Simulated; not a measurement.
{"reaction": "ZrEtCl3 → ZrCl3 + Et", "what": "Loss of Et from trichloro(ethyl)zirconium as a radical, in the gas", "ligands": {"Et": "ethyl"}, "about": "Each species is calculated as one uncharged molecule in vacuum, in its lowest form found, whatever its form in a real solid, liquid or vapour. Molecules are chosen to fill series, and some have never been made.", "series": ["Loss of Et from MEtCl3 as a radical, in the gas", "Loss of X from ZrCl3X as a radical, in the gas", "Loss of Et from ZrEtZ3 as a radical, in the gas"], "method": {"program": "The DFT code, in Gaussian basis sets, with all electrons and scalar relativity (X2C).", "structures": "Shapes, conformers and spins were searched with the learned potential OrbMol-v2. The lowest few of each spin were then relaxed in PBE0-D3(BJ), which also gave the harmonic vibrations. That used x2c-TZVPPall on C and H, and the energies' basis on other atoms.", "energies": "Single points on those structures, each with a search for lower electronic states, in x2c-TZVPPall (quadruple zeta from K on) with added diffuse functions, and with no counterpoise correction. Open shells are unrestricted, and so is a singlet where that lowers it. Each species has the spin that is lowest in ωB97M-V, which is the main method. ωB97M(2) is a double hybrid. Its second-order term can fail badly for a partly filled d shell, above all in the first row.", "CCSD(T)": "On restricted Hartree–Fock orbitals, in x2c-TZVPPall, plus MP2's change on going to x2c-QZVPPall with added diffuse functions. Hf to Hg instead have cc-pwCVTZ-PP and cc-pwCVQZ-PP, with core potentials. The valence is correlated, with any shells just under it, and the rest is frozen. It isn't extrapolated to a complete basis.", "thermal_terms": "An ideal gas at 1 bar, of rigid rotors with PBE0-D3(BJ)'s unscaled harmonic vibrations. The entropy of modes under about 100 cm⁻¹ is damped by Grimme's formula. Only one conformer counts, so entropies and free energies of floppy molecules are rough. All the methods share these terms, and the spin–orbit shift.", "charges_and_bond_orders": "Intrinsic charges and spin populations come from the DFT code's own form of intrinsic atomic orbitals, and bond orders are Wiberg–Mayer indices in similar orbitals.", "spin_orbit_coupling": "Its shift is that of self-consistent two-component PBE0, in a triple-zeta basis with spin–orbit core potentials on heavy atoms. A light degenerate radical has its first-order lowering instead, and a free F, Cl or Br atom has its hydride's shift plus that lowering (an atom's from the DFT code's built-in PBE atom)."}, "check_against_measurements": "This reaction counts as unchecked, as the check had too few cases like it. On 30 measured transition metals' bond enthalpies (nearly all to F, Cl or methyl, and none of them to Zr or Hf), ωB97M-V is off by a mean of 18 kJ/mol (4.8%), and passes the marks that were set beforehand.", "check_of_the_search": "Of 139 random reactions that were searched again, with 2.5 times the effort and other random starts, 0 of 263 species and 2 of 32 saddles came out over 4 kJ/mol lower. The largest fall in a barrier was 41 kJ/mol (13%). The reaction enthalpies moved by a mean of 0.1 kJ/mol (0.04%). That leaves out 1 whose repeat hadn't ended.", "products_less_reactants": {"enthalpy_at_298_K_kJ_per_mol": {"ωB97M-V": 272.7, "PBE0-D3(BJ)": 267.7, "r²SCAN-D4": 257.8, "ωB97M(2)": 275.1, "CCSD(T)": 275.6}, "agreement": "The 5 values agree on its sign. They span 18 kJ/mol, or 7% of ωB97M-V's.", "its_parts_kJ_per_mol": {"ωB97M-V electronic energy": 282.0, "spin–orbit shift": -0.1, "PBE0-D3(BJ) zero-point energy": -11.1, "heating to 298 K": 2.0}, "PBE0-D3(BJ)_entropy_at_298_K_J_per_mol_K": 171, "ωB97M-V_Gibbs_energy_at_1_bar_kJ_per_mol": {"298 K": 222, "500 K": 186, "700 K": 151}, "D3(BJ)_dispersion's_part_of_PBE0's_value_kJ_per_mol": 13.4}, "the_broken_bond_in_PBE0-D3(BJ)": {"ligand": "Et", "distances_Å": {"Zr–C": 2.172}, "bond_order": 0.92, "relaxed_force_constant_N_per_m": 201, "ligand's_intrinsic_charge_e": -0.26, "ligand's_Bader_charge_e": -0.42, "electronic_energy_to_part_the_unrelaxed_fragments_kJ_per_mol": 320, "their_relaxation_afterwards_kJ_per_mol": {"the rest": -12, "the ligand": -31}}, "ceilings_on_the_rate": {"method": "A rough ceiling, as no path was searched: the equilibrium constant, times the rate at which the two products would rejoin if every collision of hard spheres 5 Å across did so, and at most kT/h. A barrier to rejoining, a change of spin or the need to line up makes the real rate lower, perhaps by powers of ten. It's the forward rate alone, in the high-pressure limit, so a small molecule at a reactor's pressure can be far slower, and a surface far faster. The rates aren't checked against measurements, and an error of 10 kJ/mol changes one 8-fold at 300 °C. The methods share their entropies, whose error can be tenfold too, and isn't in the spread.", "200 °C": {"log10_of_the_rate_per_s": {"ωB97M-V": -11.2, "PBE0-D3(BJ)": -10.6, "r²SCAN-D4": -9.6, "ωB97M(2)": -11.5, "CCSD(T)": -11.5}, "spread_across_methods_in_powers_of_ten": 2.0, "in_ωB97M-V": {"set_by": "the products' parting", "ΔH_kJ_per_mol": 271, "log10_of_the_prefactor_of_exp(−ΔH/RT)_per_s": 18.8}}, "300 °C": {"log10_of_the_rate_per_s": {"ωB97M-V": -6.0, "PBE0-D3(BJ)": -5.5, "r²SCAN-D4": -4.6, "ωB97M(2)": -6.2, "CCSD(T)": -6.2}, "spread_across_methods_in_powers_of_ten": 1.6, "in_ωB97M-V": {"set_by": "the products' parting", "ΔH_kJ_per_mol": 270, "log10_of_the_prefactor_of_exp(−ΔH/RT)_per_s": 18.7}}, "400 °C": {"log10_of_the_rate_per_s": {"ωB97M-V": -2.3, "PBE0-D3(BJ)": -1.9, "r²SCAN-D4": -1.1, "ωB97M(2)": -2.5, "CCSD(T)": -2.5}, "spread_across_methods_in_powers_of_ten": 1.4, "in_ωB97M-V": {"set_by": "the products' parting", "ΔH_kJ_per_mol": 269, "log10_of_the_prefactor_of_exp(−ΔH/RT)_per_s": 18.6}}}, "species": [{"species": "ZrEtCl3", "name": "trichloro(ethyl)zirconium", "formula": "C2H5Cl3Zr", "spin": "singlet", "starts_relaxed": {"by the learned potential": 16, "by DFT, until clearly higher": 1}, "in_PBE0-D3(BJ)": {"bonds_to_the_centre": [{"ligand": "Et", "count": 1, "distances_Å": {"Zr–C": 2.172}, "bond_order": 0.92, "relaxed_force_constant_N_per_m": 201, "ligand's_intrinsic_charge_e": -0.26}, {"ligand": "Cl", "count": 3, "distances_Å": {"Zr–Cl": 2.334}, "bond_order": 1.02, "relaxed_force_constant_N_per_m": 230, "ligand's_intrinsic_charge_e": -0.35}], "angles_degrees": {"C–Zr–Cl": [105], "Cl–Zr–Cl": [113, 114]}, "centre's_charge_e": {"intrinsic": 1.32, "Bader": 2.3}, "dipole_moment_D": 1.74, "highest_filled_level_eV": -7.87, "orbital_gap_eV": 5.67, "zero_point_energy_kJ_per_mol": 175.5, "entropy_at_298_K_J_per_mol_K": 427, "strongest_harmonic_infrared_bands_[cm⁻¹,km/mol]": [[370, 20], [409, 85], [420, 119], [490, 98], [3035, 27]], "atoms_Å": "Zr 0.000 0.000 0.000; C 0.769 -0.383 -2.968; C 0.334 -1.219 -1.767; H 0.003 0.341 -3.253; H 0.964 -1.007 -3.845; H 1.687 0.173 -2.763; H -0.595 -1.768 -1.971; H 1.090 -1.969 -1.501; Cl -1.650 1.523 -0.636; Cl -0.699 -1.484 1.656; Cl 2.076 0.970 0.443"}}, {"species": "ZrCl3", "name": "zirconium trichloride", "formula": "Cl3Zr", "spin": "doublet", "⟨S²⟩_in_ωB97M-V": 0.751, "starts_relaxed": {"by the learned potential": 16, "by DFT, until clearly higher": 5}, "in_PBE0-D3(BJ)": {"bonds_to_the_centre": [{"ligand": "Cl", "count": 3, "distances_Å": {"Zr–Cl": 2.327}, "bond_order": 1.03, "relaxed_force_constant_N_per_m": 235, "ligand's_intrinsic_charge_e": -0.36}], "angles_degrees": {"Cl–Zr–Cl": [120]}, "centre's_charge_e": {"intrinsic": 1.07, "Bader": 1.92}, "centre's_intrinsic_spin_population": 1.05, "dipole_moment_D": 0.0, "highest_filled_level_eV": -6.25, "orbital_gap_eV": 3.61, "zero_point_energy_kJ_per_mol": 8.6, "entropy_at_298_K_J_per_mol_K": 342, "strongest_harmonic_infrared_bands_[cm⁻¹,km/mol]": [[423, 245]], "atoms_Å": "Zr 0.000 0.000 0.000; Cl 0.529 -2.262 0.126; Cl -2.108 0.664 -0.728; Cl 1.581 1.598 0.600"}}, {"species": "Et", "name": "ethyl radical", "formula": "C2H5", "smiles": "[CH2]C", "spin": "doublet", "⟨S²⟩_in_ωB97M-V": 0.753}], "run_times": ["search over shapes, conformers and spins, with the learned potential OrbMol-v2, 3 runs (4 to 11 atoms): 11 to 41 s each on 4 vCPUs (AMD EPYC, Intel Xeon).", "PBE0-D3(BJ) relaxations and vibrations, in the DFT code (11 atoms): 129 s on 8 vCPUs (AMD EPYC).", "single points in four functionals, with PBE0's charges and bond orders, in the DFT code (11 atoms): 90 s on 8 vCPUs (AMD EPYC).", "PBE0-D3(BJ) relaxations and vibrations, in the DFT code, 2 runs (4 to 7 atoms): 20 to 356 s each on 4 vCPUs (AMD EPYC).", "single points in four functionals, with PBE0's charges and bond orders, in the DFT code, 2 runs (4 to 7 atoms): 19 to 59 s each on 4 vCPUs (AMD EPYC).", "PBE0 single points without and with spin–orbit coupling, in the DFT code, 3 runs (4 to 11 atoms): 6 to 27 s each on 4 vCPUs (AMD EPYC).", "CCSD(T) in a triple-zeta basis, and MP2 in a quadruple-zeta one, in the DFT code (11 atoms): 122 s on 16 vCPUs (AMD EPYC).", "CCSD(T) in a triple-zeta basis, and MP2 in a quadruple-zeta one, in the DFT code (4 atoms): 82 s on 8 vCPUs (AMD EPYC).", "CCSD(T) in a triple-zeta basis, and MP2 in a quadruple-zeta one, in the DFT code (7 atoms): 9 s on 4 vCPUs (AMD EPYC).", "PBE0-D3(BJ) single points of the two unrelaxed fragments, in the DFT code (4 atoms): 14 s on 4 vCPUs (AMD EPYC)."]}